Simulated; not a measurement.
{"formula": "Ca3Cu2O5", "space_group": "Immm", "property": "band gap and magnetic moments under pressure", "method": {"name": "r²SCAN, from cells of slightly less and more volume with the shape and atoms relaxed, at 0 K", "program": "dft", "known_error": "In our tests of r²SCAN on nine mostly stiff crystals without moments, the gap's dE/d ln V was on average 1.0 eV from the measured one and its dE/dP 7 meV per GPa, though a soft crystal's error per GPa can be many times that, and those tests say nothing of a magnet's slopes."}, "notes": ["The remaining notes are on the crystal's structure and ground state.", "r²SCAN can choose the wrong magnetic order, or give one to a crystal that really has none."], "caution": "Some of these results are doubtful; see the notes after them.", "values": {"gap_slope_with_pressure_meV_per_GPa": -0.5, "gap_slope_with_log_volume_eV": 0.07, "least_direct_gap_slope_with_log_volume_eV": -0.13, "log_moment_slope_with_log_volume": 0.22, "hydrostatic_bulk_modulus_GPa": 123}, "structure": {"cell": {"a": 3.215, "b": 3.803, "c": 19.792}, "sites": [["Ca", "2a", 0, 0, 0], ["Ca", "4i", 0, 0, 0.1879], ["Cu", "4i", 0, 0, 0.4024], ["O", "2c", 0.5, 0.5, 0], ["O", "4i", 0, 0, 0.3046], ["O", "4j", 0.5, 0, 0.0962]], "relaxed_in": "r²SCAN", "starting_structure": "a calculated one, made by putting other elements into a structure from the Materials Project or the Crystallography Open Database and relaxing it with the learned potential PET-OMat"}, "ground_state": {"method": "r²SCAN", "program": "dft", "energy_above_hull_meV_per_atom": 4, "band_gap_eV": 0.96, "magnetic_order": "antiferromagnetic"}, "notes_on_the_results": {"notes": ["With 2% less and more volume (steps of 0.02 in ln V), and the shape and atoms relaxed, in the same magnetic order, the pressure changes by +2.55 and −2.35 GPa, which is a bulk modulus of 123 GPa. Each 1% of volume changes a by 0.53%, b by 0.24% and c by 0.23%.", "The r²SCAN gap changes by −2 meV when squeezed and by +1 meV when stretched, so dE/d ln V is 0.07 eV and dE/dP is −0.5 meV per GPa.", "The least direct gap changes by +2 meV when squeezed and by −3 meV when stretched, so its dE/d ln V is −0.13 eV and its dE/dP is 1.1 meV per GPa.", "The integral of the spin density's size, which is 0.15 μB per atom, changes by −0.45% when squeezed and by +0.43% when stretched, so d ln m/d ln V is 0.22.", "A slope of under 1 eV in the volume is within the method's error, so even its sign is unsure.", "The remaining notes are on the crystal's structure and ground state.", "Without a U, the gap in r²SCAN of a compound with moments on an open d shell can be several times too narrow."]}, "run_times": {"this_property": ["r²SCAN relaxation in a fixed cell, 7 runs (20 atoms, 160 k-points, spin-polarised): from 32 s (2 steps) to 2.5 min (6 steps) on 16 vCPUs, summing to 8.2 min.", "r²SCAN single point with band energies, 3 runs (20 atoms, 160 k-points, spin-polarised): from 33 s to 34 s (both of those: bands at 57 k-points) on 16 vCPUs, summing to 1.7 min.", "Together these used 2.6 vCPU-hours."]}}